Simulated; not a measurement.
{"formula": "LaCoGe3", "space_group": "I4mm", "property": "relaxed structure and ground state", "method": {"name": "optB88-vdW", "program": "VASP 6.6.1", "in_general": "The crystal is relaxed with density functional theory in VASP, a plane-wave PAW code, using optB88-vdW, a nonlocal van der Waals functional, with spin. DFT starts from a learned potential's guess (PET-MAD or PET-OMat) where that lies near the starting structure, and from the starting structure too where the guess goes far. A few collinear magnetic orders are tried wherever a moment survives, and the relaxation keeps the starting symmetry unless such an order lowers it. All this is at 0 K, for perfectly ordered crystals, without zero-point energy, spin–orbit coupling or a Hubbard U. VASP gives the energies, forces and stresses, and our own optimiser moves the atoms and the cell, with the stress corrected for the finite cutoff."}, "structure": {"cell": {"a": 4.374, "c": 9.91}, "sites": [["La", "2a", 0, 0, 0], ["Co", "2a", 0, 0, 0.3335], ["Ge", "2a", 0, 0, 0.5659], ["Ge", "4b", 0, 0.5, 0.2421]], "relaxed_in": "optB88-vdW", "starting_structure": "a measured one from the Crystallography Open Database", "before_relaxation": {"space_group": "I4mm", "cell": {"a": 4.35, "c": 9.868}, "sites": [["La", "2a", 0, 0, 0], ["Co", "2a", 0, 0, 0.3361], ["Ge", "2a", 0, 0, 0.5659], ["Ge", "4b", 0, 0.5, 0.2353]]}}, "values": {"volume_Å3_per_atom": 18.96, "density_g_per_cm3": 7.28, "formation_energy_eV_per_atom": -0.609, "band_gap_eV": 0.0, "magnetic_order": "none"}, "measured": ["Measured at an unlisted temperature: a = 4.350 Å and c = 9.868 Å (Pecharsky et al., Physical Review B 47, 11839, 1993; COD 1527923). The relaxed volume is 1.5% larger. In the measured cell, the relaxed fractional coordinates put every atom within 0.05 Å of its measured place."], "notes_on_the_results": {"notes": ["Relaxed LaCoGe₃: space group I4mm, 5 atoms in the primitive cell, 18.96 Å³ per atom, 7.28 g/cm³", "Neighbours: La has 12 Ge (4 at 3.16, 4 at 3.25 and 4 at 3.36 Å) and 5 Co (1 at 3.30 and 4 at 3.51 Å). Co has 5 Ge (1 at 2.30 and 4 at 2.37 Å) and 5 La (1 at 3.30 and 4 at 3.51 Å). Ge1 has 1 Co at 2.30 Å, 4 Ge at 2.80 Å and 4 La at 3.16 Å. Ge2 has 2 Co at 2.37 Å (135° apart), 6 Ge (2 at 2.80 and 4 at 3.09 Å) and 4 La (2 at 3.25 and 2 at 3.36 Å).", "Formation energy: −0.609 eV per atom, from double hcp La (space group P6_3/mmc), ferromagnetic hcp Co (space group P6_3/mmc) and Ge (space group Fd-3m).", "Magnetism: no moments. No lower state came from starting with parallel or opposed spins.", "Band gap (optB88-vdW): none, so it is a metal. The density of states at the Fermi level, averaged over about 0.1 eV, is 0.40 per eV per atom."]}, "run_times": {"this_calculation": ["VASP, optB88-vdW single point, 10 runs: from 36 s (5 atoms, 256 k-points, light settings) to 4.4 min (10 atoms, 128 k-points, spin-polarised, light settings) on 16 vCPUs, summing to 16 min.", "The learned potential PET-OMat, finite-difference Hessian to precondition DFT's relaxation (5 atoms): 7 s on 4 vCPUs (Intel Xeon).", "VASP, optB88-vdW relaxation (5 atoms, 200 k-points, 3 steps): 96 s on 16 vCPUs (AMD EPYC).", "VASP, optB88-vdW single point with band energies (5 atoms, 512 k-points, bands at 114 k-points): 97 s on 16 vCPUs (AMD EPYC).", "Together these used 5.1 vCPU-hours."]}}